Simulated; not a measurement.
{"series": "Ions by the loss of H from IrHX, in the gas", "what_changes": "the ligand X", "about": "These values are gathered from the members' own records, and the series may have further members that aren't given here. A pair of members is compared in the methods that have both. The methods disagree on it if two put it in opposite orders, each by more than any stated margin, and it's otherwise too close to tell if one is within that margin. Signs are counted likewise. A percentage is null where the mean size is within the margin. Agreement between methods doesn't show that they're right.", "quantities": [{"quantity": "the threshold at 0 K of dissociative attachment, with the electron on what is lost, in eV", "methods_and_checks": ["A threshold is the least energy that an electron has to bring for the parts at rest, with no barrier or resonance calculated, and a negative one means that the step gives out energy. Single points in PySCF, in a triple-zeta basis with diffuse functions (quadruple zeta for CCSD(T)), on ωB97X-D3(BJ) structures, with a shared spin–orbit shift and, unless the value is vertical, zero-point energy. A member may never have been made. Each ion has the lowest form that any start reached. Other isomers weren't searched for, and may lie lower. Thresholds of attachment aren't checked against measurements."], "members": [{"member": "e⁻ + IrH2 → IrH + H⁻ (X = H)", "ωB97M-V": 2.26, "PBE0-D3(BJ)": 2.4, "r²SCAN-D4": 2.44, "B2GP-PLYP-D3(BJ)": 2.49, "CCSD(T)": 2.38}, {"member": "e⁻ + IrHF → IrF + H⁻ (X = F)", "note": "The spin–orbit shift, which is only rough for a transition metal's ions, is 0.32 eV for this value. The quartet of IrHF lies too close to its doublet to be sure of its spin.", "ωB97M-V": 2.08, "PBE0-D3(BJ)": 2.28, "r²SCAN-D4": 2.19, "B2GP-PLYP-D3(BJ)": 2.31, "CCSD(T)": 2.22}, {"member": "e⁻ + IrHCl → IrCl + H⁻ (X = Cl)", "ωB97M-V": 2.06, "PBE0-D3(BJ)": 2.27, "r²SCAN-D4": 2.22, "B2GP-PLYP-D3(BJ)": 2.31, "CCSD(T)": 2.2}], "agreement": {"margin": 0.05, "all methods": {"on_each_member's_sign": {"agree": 3, "disagree": 0}, "on_each_pair's_order": {"agree": 2, "disagree": 0, "too_close_to_tell": 1}}, "PBE0-D3(BJ) against ωB97M-V": {"on_each_member's_sign": {"agree": 3, "disagree": 0}, "on_each_pair's_order": {"agree": 2, "disagree": 0, "too_close_to_tell": 1}, "mean_difference": 0.183, "mean_absolute_difference_as_percent_of_the_mean_size": 8.6, "mean_absolute_difference_in_changes_between_members_as_percent_of_their_mean_size": 35.0}, "r²SCAN-D4 against ωB97M-V": {"on_each_member's_sign": {"agree": 3, "disagree": 0}, "on_each_pair's_order": {"agree": 2, "disagree": 0, "too_close_to_tell": 1}, "mean_difference": 0.15, "mean_absolute_difference_as_percent_of_the_mean_size": 7.0, "mean_absolute_difference_in_changes_between_members_as_percent_of_their_mean_size": 35.0}, "B2GP-PLYP-D3(BJ) against ωB97M-V": {"on_each_member's_sign": {"agree": 3, "disagree": 0}, "on_each_pair's_order": {"agree": 2, "disagree": 0, "too_close_to_tell": 1}, "mean_difference": 0.237, "mean_absolute_difference_as_percent_of_the_mean_size": 11.1, "mean_absolute_difference_in_changes_between_members_as_percent_of_their_mean_size": 10.0}, "CCSD(T) against ωB97M-V": {"on_each_member's_sign": {"agree": 3, "disagree": 0}, "on_each_pair's_order": {"agree": 2, "disagree": 0, "too_close_to_tell": 1}, "mean_difference": 0.133, "mean_absolute_difference_as_percent_of_the_mean_size": 6.3, "mean_absolute_difference_in_changes_between_members_as_percent_of_their_mean_size": 10.0}}}, {"quantity": "the threshold at 0 K of dissociative ionisation, in eV", "methods_and_checks": ["A threshold is the least energy that an electron has to bring for the parts at rest, with no barrier or resonance calculated, and a negative one means that the step gives out energy. Single points in PySCF, in a triple-zeta basis with diffuse functions (quadruple zeta for CCSD(T)), on ωB97X-D3(BJ) structures, with a shared spin–orbit shift and, unless the value is vertical, zero-point energy. A member may never have been made. Each ion has the lowest form that any start reached. Other isomers weren't searched for, and may lie lower. The check that follows covers only the members that are marked as within it. On 16 measured thresholds of dissociative ionisation (of halomethanes, three hydrides and three carbonyls), ωB97M-V is off by a mean of 0.25 eV (2.1%), which passes the limit of 3% that was set beforehand, as do its trends."], "members": [{"member": "e⁻ + IrH2 → IrH⁺ + H + 2 e⁻ (X = H)", "ωB97M-V": 11.83, "PBE0-D3(BJ)": 11.8, "r²SCAN-D4": 11.95, "B2GP-PLYP-D3(BJ)": 11.82, "CCSD(T)": 11.84}, {"member": "e⁻ + IrHF → IrF⁺ + H + 2 e⁻ (X = F)", "note": "The quartet of IrHF lies too close to its doublet to be sure of its spin.", "ωB97M-V": 12.19, "PBE0-D3(BJ)": 12.2, "r²SCAN-D4": 12.36, "B2GP-PLYP-D3(BJ)": 12.25, "CCSD(T)": 12.31}, {"member": "e⁻ + IrHCl → IrCl⁺ + H + 2 e⁻ (X = Cl)", "ωB97M-V": 11.85, "PBE0-D3(BJ)": 11.82, "r²SCAN-D4": 11.94, "B2GP-PLYP-D3(BJ)": 11.91, "CCSD(T)": 11.95}], "agreement": {"margin": 0.05, "all methods": {"on_each_member's_sign": {"agree": 3, "disagree": 0}, "on_each_pair's_order": {"agree": 2, "disagree": 0, "too_close_to_tell": 1}}, "PBE0-D3(BJ) against ωB97M-V": {"on_each_member's_sign": {"agree": 3, "disagree": 0}, "on_each_pair's_order": {"agree": 2, "disagree": 0, "too_close_to_tell": 1}, "mean_difference": -0.0167, "mean_absolute_difference_as_percent_of_the_mean_size": 0.2, "mean_absolute_difference_in_changes_between_members_as_percent_of_their_mean_size": 11.1}, "r²SCAN-D4 against ωB97M-V": {"on_each_member's_sign": {"agree": 3, "disagree": 0}, "on_each_pair's_order": {"agree": 2, "disagree": 0, "too_close_to_tell": 1}, "mean_difference": 0.127, "mean_absolute_difference_as_percent_of_the_mean_size": 1.1, "mean_absolute_difference_in_changes_between_members_as_percent_of_their_mean_size": 22.2}, "B2GP-PLYP-D3(BJ) against ωB97M-V": {"on_each_member's_sign": {"agree": 3, "disagree": 0}, "on_each_pair's_order": {"agree": 2, "disagree": 0, "too_close_to_tell": 1}, "mean_difference": 0.0367, "mean_absolute_difference_as_percent_of_the_mean_size": 0.4, "mean_absolute_difference_in_changes_between_members_as_percent_of_their_mean_size": 19.4}, "CCSD(T) against ωB97M-V": {"on_each_member's_sign": {"agree": 3, "disagree": 0}, "on_each_pair's_order": {"agree": 2, "disagree": 0, "too_close_to_tell": 1}, "mean_difference": 0.0767, "mean_absolute_difference_as_percent_of_the_mean_size": 0.6, "mean_absolute_difference_in_changes_between_members_as_percent_of_their_mean_size": 30.6}}}, {"quantity": "the threshold at 0 K of dissociative attachment, with the electron on what remains, in eV", "methods_and_checks": ["A threshold is the least energy that an electron has to bring for the parts at rest, with no barrier or resonance calculated, and a negative one means that the step gives out energy. Single points in PySCF, in a triple-zeta basis with diffuse functions (quadruple zeta for CCSD(T)), on ωB97X-D3(BJ) structures, with a shared spin–orbit shift and, unless the value is vertical, zero-point energy. A member may never have been made. Each ion has the lowest form that any start reached. Other isomers weren't searched for, and may lie lower. Thresholds of attachment aren't checked against measurements."], "members": [{"member": "e⁻ + IrH2 → IrH⁻ + H (X = H)", "note": "In the reference determinant of B2GP-PLYP-D3(BJ), IrH⁻ is a mixture of spins (⟨S²⟩ is 1.06, against 0.75 for a pure doublet), which makes B2GP-PLYP-D3(BJ) less sure.", "ωB97M-V": 1.89, "PBE0-D3(BJ)": 1.8, "r²SCAN-D4": 1.82, "B2GP-PLYP-D3(BJ)": 1.82, "CCSD(T)": 1.68}, {"member": "e⁻ + IrHF → IrF⁻ + H (X = F)", "note": "The quartet of IrHF lies too close to its doublet to be sure of its spin.", "ωB97M-V": 1.24, "PBE0-D3(BJ)": 1.13, "r²SCAN-D4": 1.09, "B2GP-PLYP-D3(BJ)": 1.07, "CCSD(T)": 1.03}, {"member": "e⁻ + IrHCl → IrCl⁻ + H (X = Cl)", "note": "The doublet of IrCl⁻ lies too close to its quartet to be sure of its spin.", "ωB97M-V": 1.07, "PBE0-D3(BJ)": 1.01, "r²SCAN-D4": 0.95, "B2GP-PLYP-D3(BJ)": 0.95, "CCSD(T)": 0.93}], "agreement": {"margin": 0.05, "all methods": {"on_each_member's_sign": {"agree": 3, "disagree": 0}, "on_each_pair's_order": {"agree": 3, "disagree": 0}}, "PBE0-D3(BJ) against ωB97M-V": {"on_each_member's_sign": {"agree": 3, "disagree": 0}, "on_each_pair's_order": {"agree": 3, "disagree": 0}, "mean_difference": -0.0867, "mean_absolute_difference_as_percent_of_the_mean_size": 6.2, "mean_absolute_difference_in_changes_between_members_as_percent_of_their_mean_size": 6.1}, "r²SCAN-D4 against ωB97M-V": {"on_each_member's_sign": {"agree": 3, "disagree": 0}, "on_each_pair's_order": {"agree": 3, "disagree": 0}, "mean_difference": -0.113, "mean_absolute_difference_as_percent_of_the_mean_size": 8.1, "mean_absolute_difference_in_changes_between_members_as_percent_of_their_mean_size": 9.8}, "B2GP-PLYP-D3(BJ) against ωB97M-V": {"on_each_member's_sign": {"agree": 3, "disagree": 0}, "on_each_pair's_order": {"agree": 3, "disagree": 0}, "mean_difference": -0.12, "mean_absolute_difference_as_percent_of_the_mean_size": 8.6, "mean_absolute_difference_in_changes_between_members_as_percent_of_their_mean_size": 12.2}, "CCSD(T) against ωB97M-V": {"on_each_member's_sign": {"agree": 3, "disagree": 0}, "on_each_pair's_order": {"agree": 3, "disagree": 0}, "mean_difference": -0.187, "mean_absolute_difference_as_percent_of_the_mean_size": 13.3, "mean_absolute_difference_in_changes_between_members_as_percent_of_their_mean_size": 8.5}}}]}